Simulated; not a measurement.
{"formula": "Pd8InBi2", "space_group": "Immm", "property": "optical response and colour of a metal", "method": {"name": "r²SCAN", "program": "dft", "known_error": "In our tests on 21 metals, its reflectance near 633 nm missed the measured one by 4 percentage points in the median, but by 19 to 28 in copper, TiN and AuAl₂, and in an earlier test by 38 in VN."}, "notes": ["The spectrum is that of independent particles, without local fields or spin–orbit coupling. The free electrons' damping isn't calculated, but taken as 0.1 eV. The transitions between bands are smeared by 0.1 eV, and their lifetimes, which would smooth peaks and dips, are left out.", "A reflectance is a flat surface's at normal incidence, and the colour is that of its mirror reflection in daylight. They and ε are means over polarisations. The film is free-standing and has that mean ε, and the sunlight is AM1.5G. The sphere is far smaller than the wavelength, and a value for a range is a mean over photon energy.", "The lowest plasmon is taken as the first energy at which ε₁ rises through zero with an ε₂ under 2, or under 5 if that zero is sharp."], "values": {"unscreened_plasma_energy_of_free_electrons_eV": 4.46, "least_unscreened_plasma_energy_over_polarisations_eV": 3.56, "polarisation_of_plasmon_and_onset": "along b", "lowest_plasmon_eV": null, "interband_onset_eV": null, "reflectance_percent": {"450 nm": 54, "550 nm": 61, "633 nm": 63, "650 nm": 64}, "permittivity_at_633_nm": {"ε1": -8.7, "ε2": 19}, "interband_ε2": {"0.5 eV": 99, "0.75 eV": 49, "1 eV": 36, "1.25 eV": 33, "1.5 eV": 26, "2 eV": 18, "3 eV": 9.8, "5 eV": 6.7}, "plasmonic_quality_−ε1/ε2_at_633_nm": 0.45, "colour_CIELAB": {"L*": 82, "a*": -1, "b*": 6, "C*": 6}, "sunlight_absorbed_by_an_opaque_piece_percent": 35, "daylight_through_a_10_nm_film_percent": 26, "width_of_hyperbolic_range_eV": 0.0, "absorption_of_a_small_sphere_in_water_um2_per_um3": {"400 to 700 nm": 20, "700 to 1350 nm": 4.4}, "mean_interband_ε2_from_800_to_2500_nm": 43}, "structure": {"cell": {"a": 4.016, "b": 7.922, "c": 12.241}, "sites": [["Pd", "4g", 0, 0.2472, 0], ["Pd", "4i", 0, 0, 0.1648], ["Pd", "8l", 0, 0.249, 0.3356], ["In", "2b", 0, 0.5, 0.5], ["Bi", "4j", 0.5, 0, 0.3418]], "relaxed_in": "r²SCAN", "starting_structure": "a calculated one from the Alexandria database"}, "ground_state": {"method": "r²SCAN", "program": "dft", "energy_above_hull_meV_per_atom": 25, "magnetic_order": "none"}, "notes_on_the_results": {"notes": ["The free electrons' plasma energy is 4.46 eV (3.6 along a, 5.6 along b and 3.9 along c). The plasmon is given for light polarised along b, where the crystal conducts best. That polarisation's ε₁ first rises through zero at 9.09 eV, but with an ε₂ of 2.4 that is too damped to count as a plasmon. With such a loss a zero counts only if its width is under a fifth of its energy, and this one's width is 3.80 eV. That polarisation has no plasmon up to 24 eV.", "For light polarised along b, the ε₂ of the transitions between bands is already over 1 at 0.3 eV, the lowest energy that is looked at, so no onset is given.", "At 633 nm, depending on the polarisation, it reflects 63% along a, 65% along b and 62% along c, a contrast of 3 points.", "The absorption of a small sphere of it in water has no strong, clear peak between 0.5 and 5 eV, but rises to 68 μm² per μm³ by 5 eV. The sphere's plasmon needs ε₁ near −3.5 and a small ε₂.", "From 6.96 eV to 8 eV, the highest that is looked at, ε₁ is negative for one polarisation and positive for another, and that is the widest of several such stretches. But to count as hyperbolic it has to be larger in size than ε₂ in both, and no such range is 0.05 eV wide. Within that stretch it comes nearest at 7.99 eV, where ε is 0.20 + 3.2i along a, −0.32 + 3.2i along b and −0.01 + 3.5i along c."]}, "run_times": {"this_property": ["r²SCAN single point with independent-particle optics (11 atoms, 324 k-points, 162-point k-mesh for the optics, 193 bands, k·p interpolation between the k-points): 3.0 min on 4 vCPUs (AMD EPYC)."]}}